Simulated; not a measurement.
{"formula": "Dy3NS3", "space_group": "Pnma", "property": "band gap", "method": {"name": "HSE06, without phonons or spin–orbit coupling", "program": "our DFT code", "known_error": "In our tests on six semiconductors with 4f electrons in the core, HSE06's gap was narrower than the measured one, mostly an edge of absorption, by 0.35 eV on average and by up to 0.6."}, "notes": ["Real 4f levels can lie within the gap, and absorb light below it.", "The remaining notes are on the crystal's structure and ground state.", "Dy is calculated as trivalent, with its 4f electrons held in the core, so their moment and levels are left out. Its PAW file is pslibrary's, regenerated with an added f projector that was set by agreement with VASP."], "caution": "The crystal's structure or ground state is in some doubt; see the notes after the results.", "structure": {"cell": {"a": 11.92, "b": 3.814, "c": 12.867}, "sites": [["Dy", "4c", 0.0486, 0.25, 0.1425], ["Dy", "4c", 0.065, 0.25, 0.6323], ["Dy", "4c", 0.2104, 0.25, 0.8591], ["N", "4c", 0.0335, 0.25, 0.7982], ["S", "4c", 0.0942, 0.25, 0.4015], ["S", "4c", 0.2764, 0.25, 0.1915], ["S", "4c", 0.3674, 0.25, 0.4902]], "relaxed_in": "r²SCAN", "starting_structure": "a calculated one from the Materials Project"}, "values": {"band_gap_eV": 2.27, "gap_type": "direct", "valence_top_at": "Γ", "conduction_bottom_at": "Γ", "least_direct_gap_eV": 2.27}, "ground_state": {"method": "r²SCAN", "program": "our DFT code", "energy_above_hull_meV_per_atom": 6, "band_gap_eV": 1.75, "magnetic_order_without_4f_moments": "none"}, "notes_on_the_results": {"notes": ["The remaining notes are on the crystal's structure and ground state.", "Learned potentials relaxed some other structures of this formula and put them higher, and DFT didn't calculate them, so one may still be lower."]}, "run_times": {"this_property": ["Our DFT code, HSE06 single point with band energies (28 atoms, 24 k-points, bands at 5 k-points): 7.3 min on 32 vCPUs (AMD EPYC)."]}}